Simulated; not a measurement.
{"formula": "C6H8N2O2S2", "space_group": "P2_1/c", "property": "spin–orbit splittings at the band edges", "method": {"name": "r²SCAN with spin–orbit coupling", "program": "dft", "known_error": "In our tests on 11 semiconductors with no atom heavier than tellurium, r²SCAN's split-off energies were typically 5% under the measured ones (in Carrier and Wei, arXiv:cond-mat/0403409), while its gaps are usually too narrow, and its spin splittings have had only one test against measurement (Sakano et al., arXiv:1205.3005)."}, "notes": ["The bands, and so the gap, were made self-consistent with spin–orbit coupling, with no atom moved.", "The crystal has an inversion, which with time reversal keeps every level twofold, so no band's spins are split.", "Coordinates of k are in the reciprocal axes of the conventional cell.", "The remaining notes are on the crystal's structure and ground state.", "In a crystal of molecules, the gap in r²SCAN+rVV10 was typically 35 to 45% narrower than by G₀W₀ in our tests."], "values": {"r²SCAN_gap_without_the_coupling_eV": 3.17, "r²SCAN_gap_with_the_coupling_eV": 3.17, "valence_top_at": "near k = (0, 0.5, 0.33)", "conduction_bottom_at": "Γ", "valence_spin_splitting_meV": 0, "valence_spin_splitting_coefficient_α_eV_Å": 0, "conduction_spin_splitting_meV": 0, "conduction_spin_splitting_coefficient_α_eV_Å": 0}, "structure": {"cell": {"a": 7.966, "b": 8.399, "c": 11.935, "beta": 97.84}, "sites": [["C", "4e", 0.0759, 0.176, 0.4757], ["C", "4e", 0.1546, 0.1627, 0.9748], ["C", "4e", 0.2086, 0.0783, 0.0697], ["C", "4e", 0.3145, 0.6376, 0.4877], ["C", "4e", 0.3396, 0.6788, 0.2916], ["C", "4e", 0.3617, 0.6533, 0.8383], ["H", "4e", 0.0462, 0.6706, 0.0782], ["H", "4e", 0.0571, 0.147, 0.5622], ["H", "4e", 0.1576, 0.0846, 0.4464], ["H", "4e", 0.1873, 0.1315, 0.1495], ["H", "4e", 0.2532, 0.6776, 0.2126], ["H", "4e", 0.2452, 0.5847, 0.8205], ["H", "4e", 0.4614, 0.627, 0.2788], ["H", "4e", 0.4649, 0.5937, 0.8046], ["O", "4e", 0.0337, 0.0741, 0.7674], ["O", "4e", 0.3178, 0.1861, 0.7981], ["N", "4e", 0.2675, 0.5865, 0.3787], ["N", "4e", 0.2877, 0.5665, 0.5796], ["S", "4e", 0.1889, 0.095, 0.8438], ["S", "4e", 0.4176, 0.6787, 0.9902]], "relaxed_in": "r²SCAN+rVV10", "starting_structure": "a measured one from the Crystallography Open Database"}, "ground_state": {"method": "r²SCAN+rVV10", "program": "dft", "energy_above_hull_meV_per_atom": 275, "magnetic_order": "none"}, "notes_on_the_results": {"notes": ["Without the coupling, neither edge is a threefold level that lies clear of the other bands, so no split-off energy is given.", "The remaining notes are on the crystal's structure and ground state.", "Its volume ends 7% smaller than in the measured structure from which it began. The calculation leaves out thermal and zero-point expansion."]}, "run_times": {"this_property": ["r²SCAN single point, 2 runs (80 atoms): 9 s (12 k-points) and 26 s (60 k-points) on 16 vCPUs (Intel Xeon).", "r²SCAN single point with band energies, 2 runs (80 atoms, 12 k-points): 30 s (bands at 43 k-points) and 39 s (bands at 56 k-points) on 16 vCPUs (Intel Xeon).", "r²SCAN+SOC single point with band energies (80 atoms, 12 k-points, with a search for the band edges over many further k-points): 71 s on 16 vCPUs (Intel Xeon).", "Together these used 47 vCPU-minutes."]}}